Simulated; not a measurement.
{"formula": "Rb3Cd2Cl4F3", "space_group": "Imm2", "property": "relaxed structure and formation energy", "method": {"name": "r²SCAN+rVV10", "program": "dft"}, "notes": ["A learned potential took the relaxation's first steps, and DFT finished it. No distortion of lower symmetry was looked for, except any that an order of spins or orbitals brings, so the crystal may be unstable against one.", "The hull is built from a list of measured and predicted phases of these elements, in the same method. Most of those were relaxed by a learned potential and then loosely by DFT, which in a few left the potential's cell as it was.", "A label such as Rb1 counts that element's sites, in the structure's order.", "The formation energy is relative to bcc Rb, hcp Cd, Cl₂ molecules and F₂ molecules.", "Our list of phases has no other structure of this formula, so none was compared.", "The gap of a halide in r²SCAN+rVV10 is typically 25 to 35% too narrow, by our tests."], "structure": {"cell": {"a": 4.432, "b": 25.374, "c": 5.209}, "sites": [["Rb", "2a", 0, 0, 0], ["Rb", "4d", 0, 0.1807, 0.1089], ["Cd", "4d", 0, 0.4119, 0.1201], ["Cl", "4d", 0, 0.3085, 0.117], ["Cl", "4d", 0, 0.4123, 0.6289], ["F", "2b", 0, 0.5, 0.1503], ["F", "4d", 0, 0.0874, 0.6518]], "relaxed_in": "r²SCAN+rVV10", "before_relaxation": {"source": "a calculated one from the Alexandria database", "space_group": "Imm2", "cell": {"a": 4.553, "b": 25.795, "c": 5.326}, "sites": [["Rb", "2a", 0, 0, 0], ["Rb", "4d", 0, 0.1811, 0.1033], ["Cd", "4d", 0, 0.4117, 0.1173], ["Cl", "4d", 0, 0.3101, 0.1155], ["Cl", "4d", 0, 0.4119, 0.6277], ["F", "2b", 0, 0.5, 0.1523], ["F", "4d", 0, 0.0863, 0.6511]]}}, "values": {"formation_energy_eV_per_atom": -2.267, "energy_above_hull_meV_per_atom": 40, "cohesive_energy_eV_per_atom": 3.36, "band_gap_eV": 3.91, "gap_is_direct": false, "least_direct_gap_eV": 4.22, "density_g_per_cm3": 3.86, "volume_Å3_per_atom": 24.41, "magnetic_order": "none", "dimensions_of_bonding": 3, "is_polar": true, "nearest_neighbours_Å": {"Cd–F": 2.22, "Cd–Cl": 2.56, "Rb–F": 2.87, "Rb–Cl": 3.21}, "neighbours": {"Rb1": "4 F at 2.87 Å and 4 Cl at 3.21 Å", "Rb2": "7 Cl (3 at 3.24, 2 at 3.40 and 2 at 3.46 Å) and 1 F at 3.36 Å [1 more F at 3.69 Å]", "Cd": "3 F (2 at 2.22 and 1 at 2.24 Å) and 3 Cl (1 at 2.56, 1 at 2.62 and 1 at 2.65 Å) [CdF₃Cl₃ octahedron, angles 86 to 94°]", "Cl1": "1 Cd at 2.62 Å and 5 Rb (1 at 3.24, 2 at 3.40 and 2 at 3.46 Å)", "Cl2": "2 Cd at 2.56 and 2.65 Å (180° apart) and 4 Rb (2 at 3.21 and 2 at 3.24 Å)", "F1": "2 Cd at 2.24 Å (172° apart) and 2 Rb at 2.87 Å", "F2": "2 Cd at 2.22 Å (171° apart) and 2 Rb at 2.87 and 3.36 Å"}, "shortest_distances_of_other_pairs_Å": {"Rb–Cd": 3.72}, "lowest_mixture_of_other_formulas": [{"formula": "Rb2CdCl2F2", "space_group": "I4/mmm", "share_of_atoms": 0.729, "formation_energy_eV_per_atom": -2.425, "structure_is_from": "Alexandria"}, {"formula": "RbCdCl3", "space_group": "Pnma", "share_of_atoms": 0.208, "formation_energy_eV_per_atom": -1.829, "structure_is_from": "the Materials Project"}, {"formula": "CdF2", "space_group": "Fm-3m", "share_of_atoms": 0.062, "formation_energy_eV_per_atom": -2.529, "structure_is_from": "the Materials Project"}], "energy_above_that_mixture_meV_per_atom": 40}, "notes_on_the_results": {"notes": ["Through its 3 Cl and 3 F, Cd shares corners with 5 Cd (Cd–F/Cl–Cd 171 to 180°). That count leaves out Rb.", "No moments survive from a start with parallel spins.", "The band gap is indirect, from the zone-boundary point k = (0.5, 0, 0.5) to Γ. The least direct gap lies at Γ. Here k is in the reciprocal axes of the conventional cell."], "on_the_method": {"known_error": "On compounds with a large volume per atom in our tests, it missed measured formation enthalpies by 0.06 eV per atom and volumes by 1.7% on average. Its competing phases and elements may have used any of our builds. Put on one zero, their energies agreed within 0.13 meV per atom in nine of ten, but about one magnetic run in fifty ended in another state."}}, "run_times": {"relaxation_and_ground_state": ["The learned potential PET-MAD, first guess at the structure, which DFT may not use (12 atoms): 11 s on 4 vCPUs (Intel Xeon).", "r²SCAN+rVV10 single point, 2 runs (12 atoms): 25 s (35 k-points, spin-polarised) and 36 s (144 k-points) on 4 vCPUs (Intel Xeon).", "r²SCAN+rVV10 relaxation (12 atoms, 35 k-points, 5 steps): 31 s on 4 vCPUs (Intel Xeon).", "r²SCAN+rVV10 single point with band energies (12 atoms, 35 k-points, bands at 54 k-points): 9 s on 16 vCPUs (Intel Xeon).", "r²SCAN+rVV10 single point with band energies (12 atoms, 35 k-points, bands at 18 k-points): 25 s on 4 vCPUs (Intel Xeon).", "Together these used 11 vCPU-minutes."]}}